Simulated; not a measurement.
{"material": "amorphous Si₅₇B₂₅P₁₈ oxide", "family": "silicate glasses and oxynitrides", "design": {"base": "Si", "second": "P", "second_percent": 18, "third": "B", "third_percent": 25, "fourth": null, "fourth_percent": 0, "nitrogen": 0}, "nominal_atomic_percent": {"B": 8.43, "O": 66.27, "P": 6.07, "Si": 19.22}, "method": "One cell of this glass, which learned potentials quenched from the melt and DFT then relaxed. One cell's values scatter about the glass's. Springs kept the hot anions from pairing. So fast a quench leaves more disorder than a real glass has, and the composition may really crystallise or unmix. VASP then calculated the cells in r²SCAN+rVV10 at one k-point, without spin. A cell counts as relaxed if no force is over 0.15 eV/Å. A learned potential proposes how the ions follow a strain or a field, and directions in which it slides are pinned. That can leave one cell's modulus a fifth too high. The moduli are Voigt's averages, an upper bound. Neighbours are counted within 1.32 times the cation's usual distance to its three nearest anions, and their means are over the cations. The mean bond length averages each kind of bond's median. The formation energy is from the elements' crystals and molecules, whose runs had their own cutoff and k-meshes, with no correction. The electrons' responses are plain r²SCAN's. The spectrum is of independent electrons on a finer mesh, with the empty bands raised by HSE06's shift. Tauc's line is fitted where α is 30,000 to 200,000 per cm, and no gap is given where it ends well below the cells' lowest transitions. The index is at 633 nm, from ε∞ in a finite field, with that spectrum's dispersion.", "check_against_measurements": {"summary": "Against measurements on dense films and bulk glasses of oxides and oxynitrides, this method's mean error, and its root-mean-square error in a change, were: density 1% low and 5% (45 cases); Young's modulus 18% low and 21% (29 cases); index 1% high and 3% (34 cases); dielectric constant κ 3% low and 37% (76 cases); Tauc gap 13% low and 23% (31 cases, and 1 with no value). Over amorphous materials of all sorts, they were 1% high and 2% for 50 bond lengths, and 1% high and 13% for 53 coordination numbers. No formation energy or thermal conductivity was compared.", "properties": {"density": {"bar": "met", "least_change_taken_as_resolved": "12%"}, "Young's modulus": {"bar": "missed, with an error in a change of 21% (23% among films), against a bar of 11% and 64% for predicting no change", "least_change_taken_as_resolved": "26%"}, "refractive index": {"bar": "missed, with an error in a change of 4.1% among films, against a bar of 3.5% and 19% for predicting no change", "least_change_taken_as_resolved": "7%"}, "dielectric constant κ": {"bar": "missed, with an error in a change of 37% (45% among films), against a bar of 15% and 90% for predicting no change", "least_change_taken_as_resolved": "57%"}, "Tauc gap": {"bar": "missed, with an error in a change of 23%, against a bar of 9% and 39% for predicting no change", "least_change_taken_as_resolved": "26%"}, "mean bond length": {"bar": "missed, with an error in a change of 2.7% among films, against a bar of 2% and 22% for predicting no change", "least_change_taken_as_resolved": "4%"}, "mean coordination number": {"bar": "missed, with an error in a change of 13% (15% among films), against a bar of 10% and 69% for predicting no change", "least_change_taken_as_resolved": "17%"}}}, "atoms_in_the_cell": {"B": 8, "O": 65, "P": 6, "Si": 19}, "density_g_per_cm3": 2.245, "youngs_modulus_gpa": 65.264, "mean_coordination": 3.848, "mean_bond_length_angstrom": 1.558, "formation_energy_ev_per_atom": -2.729, "static_dielectric_constant": 4.137, "refractive_index": 1.483, "tauc_gap_ev": 7.893, "bulk_modulus_gpa": 31.874, "shear_modulus_gpa": 28.161, "electronic_dielectric_constant": 2.177, "hse06_gap_between_levels_at_gamma_ev": 6.376, "failures": [], "structure_from_the_learned_potential": {"cubic_cell_side_angstrom": 11.1, "positions_angstrom": {"B": [[9.701, 0.809, 10.099], [8.801, 8.447, 4.367], [8.213, 8.369, 2.062], [4.198, 8.117, 9.321], [3.573, 10.812, 2.063], [2.58, 3.545, 8.231], [0.051, 10.855, 0.751], [4.624, 1.772, 3.052]], "O": [[9.272, 7.443, 1.98], [1.244, 7.899, 1.459], [3.203, 9.754, 6.333], [1.126, 9.899, 4.658], [1.78, 5.249, 10.46], [5.918, 1.354, 3.106], [4.494, 7.558, 1.161], [7.238, 7.207, 7.135], [10.444, 5.127, 2.543], [8.615, 1.893, 2.996], [9.774, 9.058, 5.113], [2.58, 9.91, 2.208], [7.323, 0.62, 1.051], [10.673, 4.227, 9.311], [4.819, 6.806, 6.11], [10.466, 6.046, 0.081], [10.666, 0.4, 9.041], [2.422, 3.564, 5.077], [5.414, 7.422, 3.571], [8.251, 5.181, 1.011], [5.247, 7.884, 8.524], [0.291, 3.606, 0.649], [6.02, 4.667, 10.643], [5.881, 2.69, 8.796], [3.029, 7.941, 4.504], [3.149, 7.309, 9.452], [3.786, 5.465, 4.051], [6.926, 7.821, 1.637], [4.282, 0.69, 7.737], [0.079, 10.229, 2.01], [4.238, 3.048, 3.236], [2.497, 1.13, 5.861], [9.806, 7.24, 7.185], [10.923, 4.739, 6.002], [1.163, 10.224, 0.108], [1.767, 10.955, 8.115], [8.21, 9.036, 3.31], [8.454, 5.062, 6.341], [9.211, 2.088, 9.839], [6.75, 3.105, 1.465], [8.526, 10.946, 10.046], [0.137, 2.083, 5.37], [5.732, 5.263, 8.096], [8.478, 9.445, 0.94], [1.65, 2.935, 7.467], [11.052, 2.546, 2.962], [1.201, 7.978, 6.375], [3.313, 2.753, 9.117], [4.768, 0.749, 10.223], [3.633, 0.814, 2.802], [9.488, 3.037, 7.332], [10.301, 0.649, 0.302], [10.815, 10.801, 6.675], [4.582, 10.511, 1.127], [1.916, 4.274, 2.599], [8.438, 7.2, 4.822], [9.12, 3.199, 4.913], [8.01, 4.257, 9.068], [5.863, 5.576, 1.991], [6.407, 9.951, 10.67], [9.969, 0.376, 4.251], [0.847, 6.625, 8.54], [0.073, 9.106, 8.457], [4.103, 9.414, 9.957], [2.844, 4.894, 8.162]], "P": [[7.787, 10.541, 0.207], [4.932, 10.416, 10.751], [0.256, 10.59, 8.086], [1.316, 9.341, 1.476], [9.64, 4.031, 6.109], [5.608, 7.142, 2.022]], "Si": [[1.557, 2.494, 5.891], [5.739, 6.746, 7.441], [6.753, 4.636, 0.996], [9.991, 2.013, 4.079], [0.374, 3.897, 2.242], [0.177, 7.68, 7.571], [9.363, 3.38, 8.921], [2.215, 6.029, 9.135], [3.059, 4.08, 3.708], [2.968, 0.112, 6.978], [4.565, 1.775, 8.914], [0.238, 4.795, 10.667], [6.409, 4.221, 9.138], [9.596, 5.989, 1.448], [4.252, 6.883, 4.589], [8.546, 6.689, 6.346], [10.71, 10.354, 5.065], [2.138, 8.887, 5.428], [7.248, 1.796, 2.265]]}}, "structure_relaxed_by_dft": {"cubic_cell_side_angstrom": 11.094, "positions_angstrom": {"B": [[9.708, 0.809, 10.092], [8.795, 8.44, 4.358], [8.194, 8.377, 2.056], [4.199, 8.12, 9.314], [3.566, 10.781, 2.072], [2.57, 3.547, 8.23], [0.047, 10.813, 0.752], [4.618, 1.748, 3.056]], "O": [[9.251, 7.446, 1.978], [1.215, 7.857, 1.517], [3.215, 9.747, 6.315], [1.132, 9.891, 4.648], [1.788, 5.242, 10.464], [5.92, 1.337, 3.099], [4.479, 7.568, 1.158], [7.237, 7.207, 7.119], [10.443, 5.133, 2.543], [8.605, 1.899, 2.998], [9.78, 9.044, 5.097], [2.571, 9.878, 2.194], [7.327, 0.638, 1.034], [10.676, 4.228, 9.303], [4.815, 6.808, 6.1], [10.462, 6.051, 0.079], [10.668, 0.408, 9.024], [2.429, 3.558, 5.074], [5.408, 7.426, 3.557], [8.251, 5.176, 1.011], [5.246, 7.888, 8.511], [0.289, 3.61, 0.651], [6.02, 4.67, 10.632], [5.873, 2.697, 8.784], [3.016, 7.92, 4.495], [3.157, 7.305, 9.456], [3.807, 5.45, 4.044], [6.903, 7.839, 1.618], [4.282, 0.692, 7.729], [0.072, 10.193, 2.022], [4.233, 3.028, 3.227], [2.479, 1.127, 5.861], [9.802, 7.229, 7.183], [10.909, 4.748, 5.99], [1.15, 10.149, 0.109], [1.771, 10.931, 8.108], [8.185, 9.036, 3.312], [8.449, 5.053, 6.341], [9.214, 2.091, 9.841], [6.737, 3.111, 1.471], [8.532, 10.937, 10.038], [0.128, 2.093, 5.367], [5.734, 5.27, 8.087], [8.467, 9.455, 0.943], [1.636, 2.942, 7.463], [11.041, 2.547, 2.958], [1.207, 7.992, 6.391], [3.299, 2.747, 9.115], [4.757, 0.754, 10.217], [3.634, 0.778, 2.835], [9.498, 3.038, 7.328], [10.314, 0.636, 0.299], [10.821, 10.789, 6.668], [4.566, 10.515, 1.117], [1.919, 4.271, 2.599], [8.443, 7.186, 4.812], [9.11, 3.2, 4.915], [8.011, 4.255, 9.057], [5.859, 5.592, 1.98], [6.402, 9.969, 10.667], [9.959, 0.38, 4.257], [0.852, 6.627, 8.548], [0.055, 9.107, 8.457], [4.113, 9.418, 9.946], [2.843, 4.896, 8.164]], "P": [[7.784, 10.545, 0.202], [4.926, 10.419, 10.745], [0.259, 10.584, 8.079], [1.301, 9.296, 1.491], [9.634, 4.029, 6.109], [5.597, 7.152, 2.009]], "Si": [[1.551, 2.499, 5.89], [5.736, 6.752, 7.43], [6.749, 4.64, 0.994], [9.98, 2.015, 4.075], [0.377, 3.9, 2.245], [0.177, 7.678, 7.579], [9.365, 3.379, 8.919], [2.22, 6.031, 9.141], [3.067, 4.07, 3.704], [2.971, 0.107, 6.969], [4.558, 1.778, 8.907], [0.243, 4.799, 10.661], [6.408, 4.225, 9.127], [9.591, 5.995, 1.447], [4.251, 6.878, 4.578], [8.544, 6.681, 6.339], [10.71, 10.346, 5.056], [2.142, 8.879, 5.421], [7.242, 1.798, 2.259]]}}, "run_times": ["melt and quench on the learned potential PET-MAD-S 1.6 (with VASP's single points, to correct its pressure), 6 runs (98 to 103 atoms): 6,171 to 9,609 s each on 4 vCPUs (AMD EPYC).", "r²SCAN+rVV10 relaxation in VASP, 6 runs (98 to 103 atoms): 312 to 1,054 s each on 16 vCPUs (AMD EPYC).", "r²SCAN response to a field in VASP, 4 runs (98 atoms): 762 to 2,089 s each on 16 vCPUs (AMD EPYC, Intel Xeon).", "r²SCAN response to a field in VASP (again, by damped steps, as the Born charges had missed their sum rule), 3 runs (98 atoms): 1,908 to 2,510 s each on 16 vCPUs (AMD EPYC).", "r²SCAN+rVV10 force constants in VASP, 4 runs (98 atoms): 414 to 795 s each on 16 vCPUs (AMD EPYC, Intel Xeon).", "r²SCAN+rVV10 elastic constants in VASP, 6 runs (98 to 103 atoms): 766 to 1,281 s each on 16 vCPUs (AMD EPYC).", "HSE06 levels in VASP, 4 runs (98 atoms): 135 to 158 s each on 16 vCPUs (AMD EPYC, Intel Xeon).", "r²SCAN optical spectrum in VASP, 4 runs (98 atoms): 509 to 790 s each on 16 vCPUs (AMD EPYC)."]}